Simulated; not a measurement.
{"formula": "MgAu14Sn", "space_group": "Amm2", "property": "Bader charges", "method": {"name": "r²SCAN, with Bader's analysis of the density", "program": "our DFT code", "known_error": "In our tests on over 100 crystals, our DFT code's and VASP's mean charges of an element differed by 0.01 e in the median, and by about 0.3 e at most, in perchlorates, where our DFT code's match a calculation with all the electrons."}, "notes": ["Sites are numbered by element in the order of the structure's list, and are given only where an element's atoms differ by 0.05 e or more.", "A Bader charge is not an oxidation state: in a salt it's usually smaller, and in an alloy it also counts how the atoms share the space.", "Our own script averages the atoms' charges, and gives any maximum of the density on a bond between two like atoms of a non-metal or metalloid to those atoms.", "Electrons between the atoms, as in an electride, count as an atom's unless the density has a maximum there.", "The values leave out spin–orbit coupling."], "values": {"mean_charges_e": {"Mg": 1.64, "Au": -0.16, "Sn": 0.6}, "charges_of_unlike_sites_e": {"Au1": -0.01, "Au2": -0.02, "Au3": -0.14, "Au4": -0.05, "Au5": -0.42, "Au6": -0.03, "Au7": -0.23}, "mean_basin_volumes_Å3": {"Mg": 5.6, "Au": 18.7, "Sn": 18.1}}, "structure": {"cell": {"a": 9.529, "b": 5.973, "c": 10.026}, "sites": [["Mg", "2a", 0, 0, 0], ["Au", "2b", 0.5, 0, -0.0038], ["Au", "2b", 0.5, 0, 0.4971], ["Au", "4c", 0.2464, 0, 0.8289], ["Au", "4c", 0.2557, 0, 0.3266], ["Au", "4d", 0, 0.2468, 0.252], ["Au", "4e", 0.5, 0.2461, 0.7462], ["Au", "8f", 0.2477, 0.2456, 0.077], ["Sn", "2a", 0, 0, 0.5036]], "relaxed_in": "r²SCAN", "starting_structure": "a calculated one from the Alexandria database"}, "ground_state": {"method": "r²SCAN", "program": "our DFT code", "energy_above_hull_meV_per_atom": 50, "magnetic_order": "none"}, "run_times": {"this_property": ["Our DFT code, r²SCAN single point with Bader charges (16 atoms, 864 k-points): 53 s on 16 vCPUs (AMD EPYC)."]}}